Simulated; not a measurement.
{"formula": "Fe3AuAl4", "space_group": "P4/mmm", "property": "Bader charges", "method": {"name": "r²SCAN, with Bader's analysis of the density", "program": "our DFT code", "known_error": "In our tests on over 100 crystals, our DFT code's and VASP's mean charges of an element differed by 0.01 e in the median, and by about 0.3 e at most, in perchlorates, where our DFT code's match a calculation with all the electrons."}, "notes": ["Sites are numbered by element in the order of the structure's list, and are given only where an element's atoms differ by 0.05 e or more.", "A Bader charge is not an oxidation state: in a salt it's usually smaller, and in an alloy it also counts how the atoms share the space.", "Our own script averages the atoms' charges, and gives any maximum of the density on a bond between two like atoms of a non-metal or metalloid to those atoms.", "Electrons between the atoms, as in an electride, count as an atom's unless the density has a maximum there.", "The values leave out spin–orbit coupling.", "The remaining notes are on the crystal's structure and ground state.", "r²SCAN puts the magnetic metals Cr, Fe and Co too low in energy beside many of their compounds, so one that has been made can seem unstable, most of all where that element is among its competing phases.", "r²SCAN can give a metal moments that are too large, or that the real one lacks, and can choose the wrong order."], "caution": "The crystal's structure or ground state is in some doubt; see the notes after the results.", "structure": {"cell": {"a": 4.108, "c": 6.222}, "sites": [["Fe", "1a", 0, 0, 0], ["Fe", "1b", 0, 0, 0.5], ["Fe", "1c", 0.5, 0.5, 0], ["Au", "1d", 0.5, 0.5, 0.5], ["Al", "4i", 0, 0.5, 0.2206]], "relaxed_in": "r²SCAN", "starting_structure": "a calculated one from the Alexandria database"}, "values": {"mean_charges_e": {"Fe": -1.56, "Au": -2.27, "Al": 1.74}, "charges_of_unlike_sites_e": {"Fe1": -2.31, "Fe2": -0.39, "Fe3": -1.97}, "mean_basin_volumes_Å3": {"Fe": 17.8, "Au": 25.4, "Al": 6.5}}, "ground_state": {"method": "r²SCAN", "program": "our DFT code", "energy_above_hull_meV_per_atom": 85, "magnetic_order": "ferrimagnetic"}, "notes_on_the_results": {"notes": ["The remaining notes are on the crystal's structure and ground state.", "Against the structure on which the magnetic orders were first compared, the lowest one's relaxation strains the crystal by up to 1.8%."]}, "run_times": {"this_property": ["Our DFT code, r²SCAN single point with Bader charges (8 atoms, 810 k-points, spin-polarised): 78 s on 4 vCPUs (AMD EPYC)."]}}